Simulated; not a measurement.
{"material": "amorphous Hf₀.₈Sr₀.₂O₁.₈ on GaN", "family": "amorphous insulators on GaN and silicon carbide", "design": {"channel": "GaN", "host": "Hf", "guest": "Sr", "share": 0.2, "nitrogen": 0}, "what": "one periodic stack of amorphous Hf₀.₈Sr₀.₂O₁.₈ and GaN(0001), with two interfaces", "formula": "Ga120Hf28Sr7H18N120O72", "method": "Quenched from the melt with the learned potential PET-MAD, and partly relaxed in r²SCAN with the channel's inner planes held. The barriers use this stack's line-up, HSE06 edges for the channel, and dielectric-dependent PBE0 edges for the vibrating glass. The channel is two mirrored halves, whose backs are capped with hydrogen and face each other across a gap.", "check_against_measurements": {"summary": "Barriers for holes were compared with 18 photoemission values from three groups, mostly of simple oxides on GaN. A change of insulator within one group's values was 0.63 eV off, against 1.03 eV for predicting no change, but among the metal oxides alone it was hardly better than predicting no change. Barriers for electrons failed the same check (1.6 eV off, no better than no change), and oxynitrides, the interface's own dipole and the other properties are unchecked.", "properties": {"barrier for holes": {"bar": "missed, with an error in a change of 0.63 eV, where 0.5 was allowed and predicting no change gives 1.03", "least_change_taken_as_resolved": "0.65 eV"}}, "failed": {"barrier for electrons": "an error in a change of 1.63 eV, against a bar of 0.50 and 1.60 for predicting no change"}}, "known_limit": "Against 12 measured cases on GaN and SiC, ten of this method's conduction edges were within about 0.8 eV, as often high as low. MgO's was about 3 eV too low, and that of an oxide of Al and Ti 1.5 eV too high. So a change in the barrier for electrons between insulators was no better than predicting none.", "caveats": ["By our own rule, a cell is partly crystallised if its cations' strongest Bragg peak is over half a perfect crystal's. Glassy ones have 0.15 to 0.4 of it, and some lie between.", "The hybrid's gaps of these glasses can miss those of real films by about 2 eV either way. Silica's is 9.9 eV against a measured 8.9 (Afanas'ev and Stesmans, 2000), and MgO's barriers on GaN are 2.3 eV for holes and 0.1 for electrons, against a measured 1.2 and 2.8 (Supardan and colleagues, 2019)."], "against_photoemission": "This very pair wasn't compared. In the check's HfO₂ on GaN, the barrier for holes is 0.31 eV above the median of 2 series of measurements (whose values span 1.3 eV). This design may miss by another amount.", "quench_ps": 13.8, "partly_crystallised": false, "strongest_bragg_peak_of_the_cations": 0.385, "barriers_ev": {"electrons": 2.468, "holes": 0.716}, "r2scan_gap_at_one_k_point_ev": 2.342, "largest_force_left_ev_angstrom": 0.076, "structure_from_learned_potential": {"lattice_angstrom": [[9.567, 5.524, 0.0], [-9.567, 5.524, 0.0], [0.0, 0.0, 45.335]], "sites_fractional": [["Ga", 0.9997, 0.496, 0.6182], ["Ga", 0.1679, 0.831, 0.6187], ["Ga", 0.0046, 0.0027, 0.6158], ["Ga", 0.1616, 0.3307, 0.6183], ["Ga", 0.3436, 0.6747, 0.6221], ["Ga", 0.3322, 0.1654, 0.6192], ["Ga", 0.5006, 0.4997, 0.6116], ["Ga", 0.6707, 0.8367, 0.6168], ["Ga", 0.5013, 0.0042, 0.62], ["Ga", 0.6731, 0.3413, 0.6213], ["Ga", 0.8379, 0.6727, 0.6186], ["Ga", 0.83, 0.1624, 0.618], ["N", 0.1723, 0.6639, 0.6059], ["N", 0.3349, 0.0012, 0.605], ["N", 0.172, 0.1712, 0.6037], ["N", 0.3333, 0.5025, 0.6064], ["N", 0.5036, 0.8384, 0.605], ["N", 0.5008, 0.3322, 0.6055], ["N", 0.6674, 0.6671, 0.6041], ["N", 0.8354, 0.9994, 0.6029], ["N", 0.6649, 0.1715, 0.6057], ["N", 0.8369, 0.5056, 0.6047], ["N", 0.0042, 0.8338, 0.6037], ["N", 0.9977, 0.3296, 0.6034], ["Ga", 0.1674, 0.6661, 0.5623], ["Ga", 0.3336, 0.9999, 0.5619], ["Ga", 0.1678, 0.1675, 0.5611], ["Ga", 0.3312, 0.5007, 0.5615], ["Ga", 0.4997, 0.8341, 0.5618], ["Ga", 0.5004, 0.331, 0.5613], ["Ga", 0.6687, 0.6683, 0.5605], ["Ga", 0.8339, 0.0007, 0.5607], ["Ga", 0.6662, 0.1673, 0.5622], ["Ga", 0.8338, 0.5005, 0.5619], ["Ga", 0.0009, 0.8331, 0.5611], ["Ga", 0.9993, 0.3327, 0.5611], ["N", 0.0, 0.5, 0.5475], ["N", 0.1667, 0.8333, 0.5475], ["N", 0.0, 0.0, 0.5475], ["N", 0.1667, 0.3333, 0.5475], ["N", 0.3333, 0.6667, 0.5475], ["N", 0.3333, 0.1667, 0.5475], ["N", 0.5, 0.5, 0.5475], ["N", 0.6667, 0.8333, 0.5475], ["N", 0.5, 0.0, 0.5475], ["N", 0.6667, 0.3333, 0.5475], ["N", 0.8333, 0.6667, 0.5475], ["N", 0.8333, 0.1667, 0.5475], ["Ga", 0.0, 0.5, 0.5043], ["Ga", 0.1667, 0.8333, 0.5043], ["Ga", 0.0, 0.0, 0.5043], ["Ga", 0.1667, 0.3333, 0.5043], ["Ga", 0.3333, 0.6667, 0.5043], ["Ga", 0.3333, 0.1667, 0.5043], ["Ga", 0.5, 0.5, 0.5043], ["Ga", 0.6667, 0.8333, 0.5043], ["Ga", 0.5, 0.0, 0.5043], ["Ga", 0.6667, 0.3333, 0.5043], ["Ga", 0.8333, 0.6667, 0.5043], ["Ga", 0.8333, 0.1667, 0.5043], ["N", 0.1667, 0.6667, 0.4902], ["N", 0.3333, 1.0, 0.4902], ["N", 0.1667, 0.1667, 0.4902], ["N", 0.3333, 0.5, 0.4902], ["N", 0.5, 0.8333, 0.4902], ["N", 0.5, 0.3333, 0.4902], ["N", 0.6667, 0.6667, 0.4902], ["N", 0.8333, 1.0, 0.4902], ["N", 0.6667, 0.1667, 0.4902], ["N", 0.8333, 0.5, 0.4902], ["N", 0.0, 0.8333, 0.4902], ["N", 1.0, 0.3333, 0.4902], ["Ga", 0.1667, 0.6667, 0.447], ["Ga", 0.3333, 1.0, 0.447], ["Ga", 0.1667, 0.1667, 0.447], ["Ga", 0.3333, 0.5, 0.447], ["Ga", 0.5, 0.8333, 0.447], ["Ga", 0.5, 0.3333, 0.447], ["Ga", 0.6667, 0.6667, 0.447], ["Ga", 0.8333, 1.0, 0.447], ["Ga", 0.6667, 0.1667, 0.447], ["Ga", 0.8333, 0.5, 0.447], ["Ga", 0.0, 0.8333, 0.447], ["Ga", 1.0, 0.3333, 0.447], ["N", 0.0, 0.5, 0.4329], ["N", 0.1667, 0.8333, 0.4329], ["N", 0.0, 0.0, 0.4329], ["N", 0.1667, 0.3333, 0.4329], ["N", 0.3333, 0.6667, 0.4329], ["N", 0.3333, 0.1667, 0.4329], ["N", 0.5, 0.5, 0.4329], ["N", 0.6667, 0.8333, 0.4329], ["N", 0.5, 0.0, 0.4329], ["N", 0.6667, 0.3333, 0.4329], ["N", 0.8333, 0.6667, 0.4329], ["N", 0.8333, 0.1667, 0.4329], ["Ga", 0.0, 0.5, 0.3897], ["Ga", 0.1667, 0.8333, 0.3897], ["Ga", 0.0, 0.0, 0.3897], ["Ga", 0.1667, 0.3333, 0.3897], ["Ga", 0.3333, 0.6667, 0.3897], ["Ga", 0.3333, 0.1667, 0.3897], ["Ga", 0.5, 0.5, 0.3897], ["Ga", 0.6667, 0.8333, 0.3897], ["Ga", 0.5, 0.0, 0.3897], ["Ga", 0.6667, 0.3333, 0.3897], ["Ga", 0.8333, 0.6667, 0.3897], ["Ga", 0.8333, 0.1667, 0.3897], ["N", 0.1667, 0.6667, 0.3756], ["N", 0.3333, 1.0, 0.3756], ["N", 0.1667, 0.1667, 0.3756], ["N", 0.3333, 0.5, 0.3756], ["N", 0.5, 0.8333, 0.3756], ["N", 0.5, 0.3333, 0.3756], ["N", 0.6667, 0.6667, 0.3756], ["N", 0.8333, 1.0, 0.3756], ["N", 0.6667, 0.1667, 0.3756], ["N", 0.8333, 0.5, 0.3756], ["N", 0.0, 0.8333, 0.3756], ["N", 1.0, 0.3333, 0.3756], ["H", 0.3333, 1.0, 0.3531], ["H", 0.1667, 0.1667, 0.3531], ["H", 0.3333, 0.5, 0.3531], ["H", 0.5, 0.8333, 0.3531], ["H", 0.6667, 0.6667, 0.3531], ["H", 0.6667, 0.1667, 0.3531], ["H", 0.8333, 0.5, 0.3531], ["H", 0.0, 0.8333, 0.3531], ["H", 1.0, 0.3333, 0.3531], ["Ga", 0.9928, 0.4959, 0.0001], ["Ga", 0.1635, 0.8297, 0.0022], ["Ga", 0.9976, 0.0026, 0.0007], ["Ga", 0.1655, 0.3297, 0.0019], ["Ga", 0.3316, 0.6654, 0.0015], ["Ga", 0.3229, 0.1566, 0.9997], ["Ga", 0.4995, 0.5, 0.0081], ["Ga", 0.6635, 0.8333, 0.9979], ["Ga", 0.4948, 0.9957, 0.9998], ["Ga", 0.6632, 0.3319, 0.9973], ["Ga", 0.837, 0.673, 0.9963], ["Ga", 0.828, 0.1665, 0.9982], ["N", 0.1625, 0.6611, 0.0151], ["N", 0.3312, 0.9965, 0.0151], ["N", 0.1641, 0.1633, 0.0159], ["N", 0.3321, 0.4994, 0.0153], ["N", 0.4981, 0.8315, 0.0144], ["N", 0.4942, 0.3286, 0.0129], ["N", 0.668, 0.668, 0.0133], ["N", 0.8273, 0.9995, 0.0136], ["N", 0.6623, 0.166, 0.0132], ["N", 0.8267, 0.5011, 0.0127], ["N", 0.998, 0.8349, 0.0141], ["N", 0.9961, 0.3308, 0.014], ["Ga", 0.1658, 0.6656, 0.0576], ["Ga", 0.3336, 0.9995, 0.0576], ["Ga", 0.1664, 0.1656, 0.0579], ["Ga", 0.3316, 0.5, 0.0586], ["Ga", 0.5005, 0.8337, 0.0571], ["Ga", 0.4996, 0.3303, 0.0575], ["Ga", 0.6698, 0.6697, 0.0574], ["Ga", 0.8325, 0.0006, 0.0567], ["Ga", 0.6666, 0.1665, 0.0564], ["Ga", 0.8322, 0.5005, 0.0562], ["Ga", 0.9995, 0.8336, 0.0571], ["Ga", 0.9986, 0.3327, 0.057], ["N", 0.0, 0.5, 0.0714], ["N", 0.1667, 0.8333, 0.0714], ["N", 0.0, 0.0, 0.0714], ["N", 0.1667, 0.3333, 0.0714], ["N", 0.3333, 0.6667, 0.0714], ["N", 0.3333, 0.1667, 0.0714], ["N", 0.5, 0.5, 0.0714], ["N", 0.6667, 0.8333, 0.0714], ["N", 0.5, 0.0, 0.0714], ["N", 0.6667, 0.3333, 0.0714], ["N", 0.8333, 0.6667, 0.0714], ["N", 0.8333, 0.1667, 0.0714], ["Ga", 0.0, 0.5, 0.1146], ["Ga", 0.1667, 0.8333, 0.1146], ["Ga", 0.0, 0.0, 0.1146], ["Ga", 0.1667, 0.3333, 0.1146], ["Ga", 0.3333, 0.6667, 0.1146], ["Ga", 0.3333, 0.1667, 0.1146], ["Ga", 0.5, 0.5, 0.1146], ["Ga", 0.6667, 0.8333, 0.1146], ["Ga", 0.5, 0.0, 0.1146], ["Ga", 0.6667, 0.3333, 0.1146], ["Ga", 0.8333, 0.6667, 0.1146], ["Ga", 0.8333, 0.1667, 0.1146], ["N", 0.1667, 0.6667, 0.1287], ["N", 0.3333, 1.0, 0.1287], ["N", 0.1667, 0.1667, 0.1287], ["N", 0.3333, 0.5, 0.1287], ["N", 0.5, 0.8333, 0.1287], ["N", 0.5, 0.3333, 0.1287], ["N", 0.6667, 0.6667, 0.1287], ["N", 0.8333, 1.0, 0.1287], ["N", 0.6667, 0.1667, 0.1287], ["N", 0.8333, 0.5, 0.1287], ["N", 0.0, 0.8333, 0.1287], ["N", 1.0, 0.3333, 0.1287], ["Ga", 0.1667, 0.6667, 0.1719], ["Ga", 0.3333, 1.0, 0.1719], ["Ga", 0.1667, 0.1667, 0.1719], ["Ga", 0.3333, 0.5, 0.1719], ["Ga", 0.5, 0.8333, 0.1719], ["Ga", 0.5, 0.3333, 0.1719], ["Ga", 0.6667, 0.6667, 0.1719], ["Ga", 0.8333, 1.0, 0.1719], ["Ga", 0.6667, 0.1667, 0.1719], ["Ga", 0.8333, 0.5, 0.1719], ["Ga", 0.0, 0.8333, 0.1719], ["Ga", 1.0, 0.3333, 0.1719], ["N", 0.0, 0.5, 0.186], ["N", 0.1667, 0.8333, 0.186], ["N", 0.0, 0.0, 0.186], ["N", 0.1667, 0.3333, 0.186], ["N", 0.3333, 0.6667, 0.186], ["N", 0.3333, 0.1667, 0.186], ["N", 0.5, 0.5, 0.186], ["N", 0.6667, 0.8333, 0.186], ["N", 0.5, 0.0, 0.186], ["N", 0.6667, 0.3333, 0.186], ["N", 0.8333, 0.6667, 0.186], ["N", 0.8333, 0.1667, 0.186], ["Ga", 0.0, 0.5, 0.2292], ["Ga", 0.1667, 0.8333, 0.2292], ["Ga", 0.0, 0.0, 0.2292], ["Ga", 0.1667, 0.3333, 0.2292], ["Ga", 0.3333, 0.6667, 0.2292], ["Ga", 0.3333, 0.1667, 0.2292], ["Ga", 0.5, 0.5, 0.2292], ["Ga", 0.6667, 0.8333, 0.2292], ["Ga", 0.5, 0.0, 0.2292], ["Ga", 0.6667, 0.3333, 0.2292], ["Ga", 0.8333, 0.6667, 0.2292], ["Ga", 0.8333, 0.1667, 0.2292], ["N", 0.1667, 0.6667, 0.2433], ["N", 0.3333, 1.0, 0.2433], ["N", 0.1667, 0.1667, 0.2433], ["N", 0.3333, 0.5, 0.2433], ["N", 0.5, 0.8333, 0.2433], ["N", 0.5, 0.3333, 0.2433], ["N", 0.6667, 0.6667, 0.2433], ["N", 0.8333, 1.0, 0.2433], ["N", 0.6667, 0.1667, 0.2433], ["N", 0.8333, 0.5, 0.2433], ["N", 0.0, 0.8333, 0.2433], ["N", 1.0, 0.3333, 0.2433], ["H", 0.3333, 1.0, 0.2658], ["H", 0.1667, 0.1667, 0.2658], ["H", 0.3333, 0.5, 0.2658], ["H", 0.5, 0.8333, 0.2658], ["H", 0.6667, 0.6667, 0.2658], ["H", 0.6667, 0.1667, 0.2658], ["H", 0.8333, 0.5, 0.2658], ["H", 0.0, 0.8333, 0.2658], ["H", 1.0, 0.3333, 0.2658], ["O", 0.8314, 0.1865, 0.9566], ["O", 0.2045, 0.8306, 0.7199], ["O", 0.6436, 0.8212, 0.9581], ["O", 0.7658, 0.7802, 0.7766], ["O", 0.1439, 0.6018, 0.755], ["O", 0.7569, 0.0443, 0.7655], ["O", 0.3278, 0.6574, 0.9604], ["Hf", 0.7052, 0.59, 0.7576], ["Hf", 0.7131, 0.1736, 0.7937], ["O", 0.4859, 0.9887, 0.6619], ["Hf", 0.2362, 0.4944, 0.8834], ["Sr", 0.3077, 0.4895, 0.7457], ["Hf", 0.7921, 0.5417, 0.6876], ["O", 0.5691, 0.7797, 0.8504], ["O", 0.088, 0.5622, 0.9], ["O", 0.0442, 0.5103, 0.8103], ["O", 0.569, 0.64, 0.7393], ["O", 0.6673, 0.4711, 0.7217], ["O", 0.1846, 0.8232, 0.6585], ["O", 0.865, 0.7606, 0.7139], ["O", 0.0662, 0.7449, 0.8306], ["Hf", 0.3936, 0.7082, 0.8221], ["O", 0.2156, 0.2568, 0.8136], ["Hf", 0.9627, 0.432, 0.744], ["O", 0.1626, 0.3262, 0.9081], ["O", 0.7368, 0.2748, 0.8976], ["O", 0.0139, 0.0112, 0.7577], ["Sr", 0.3794, 0.3185, 0.9268], ["Hf", 0.8583, 0.8908, 0.6824], ["O", 0.8517, 0.2434, 0.7209], ["Hf", 0.2989, 0.9829, 0.6854], ["O", 0.3774, 0.4741, 0.859], ["O", 0.9833, 0.1169, 0.7016], ["O", 0.8769, 0.9345, 0.8362], ["O", 0.6234, 0.987, 0.909], ["O", 0.1418, 0.3142, 0.6588], ["O", 0.1796, 0.3155, 0.9628], ["Hf", 0.6283, 0.1532, 0.9308], ["Sr", 0.7949, 0.0809, 0.866], ["Hf", 0.4257, 0.4046, 0.82], ["Hf", 0.583, 0.6153, 0.8785], ["O", 0.1418, 0.0049, 0.7041], ["O", 0.8119, 0.1397, 0.6575], ["O", 0.0531, 0.3158, 0.7662], ["O", 0.7616, 0.7398, 0.8987], ["O", 0.4395, 0.6317, 0.9063], ["O", 0.8333, 0.4936, 0.8602], ["O", 0.6481, 0.3196, 0.9569], ["Sr", 0.4914, 0.2588, 0.7433], ["O", 0.1891, 0.9075, 0.7728], ["O", 0.4754, 0.2817, 0.8397], ["Hf", 0.0999, 0.6955, 0.7895], ["O", 0.0963, 0.9147, 0.9127], ["O", 0.6829, 0.39, 0.66], ["O", 0.0142, 0.0065, 0.6555], ["Hf", 0.0074, 0.1985, 0.9381], ["O", 0.6319, 0.5908, 0.8346], ["Hf", 0.6363, 0.8346, 0.752], ["Hf", 0.0467, 0.8651, 0.7387], ["O", 0.722, 0.9176, 0.711], ["O", 0.3198, 0.1537, 0.6607], ["O", 0.7922, 0.3498, 0.7719], ["O", 0.3183, 0.8185, 0.9164], ["Sr", 0.1736, 0.6362, 0.6903], ["O", 0.9228, 0.0503, 0.9075], ["O", 0.5868, 0.444, 0.8931], ["Hf", 0.9569, 0.2941, 0.6819], ["O", 0.4381, 0.0518, 0.7182], ["O", 0.5669, 0.8185, 0.7945], ["O", 0.852, 0.7101, 0.9566], ["O", 0.3173, 0.791, 0.7937], ["O", 0.6808, 0.8394, 0.6579], ["Hf", 0.2815, 0.9731, 0.9311], ["O", 0.0708, 0.3896, 0.8555], ["O", 0.1678, 0.812, 0.9618], ["O", 0.393, 0.701, 0.6629], ["Hf", 0.9392, 0.1354, 0.7446], ["O", 0.3078, 0.2961, 0.719], ["Hf", 0.5454, 0.8693, 0.6836], ["Hf", 0.0359, 0.5735, 0.853], ["O", 0.1106, 0.4164, 0.7118], ["O", 0.4583, 0.8137, 0.7283], ["Hf", 0.3677, 0.911, 0.7531], ["O", 0.4873, 0.9831, 0.9588], ["Hf", 0.5004, 0.816, 0.9309], ["Sr", 0.8122, 0.5151, 0.9224], ["O", 0.3009, 0.121, 0.9603], ["O", 0.9841, 0.0246, 0.9607], ["Hf", 0.9095, 0.8753, 0.9264], ["O", 0.9356, 0.5301, 0.7099], ["O", 0.2597, 0.6618, 0.8551], ["O", 0.8926, 0.1886, 0.8138], ["O", 0.9835, 0.4627, 0.6578], ["Hf", 0.187, 0.1954, 0.6869], ["Hf", 0.7115, 0.7887, 0.8194], ["Hf", 0.0856, 0.3406, 0.8125], ["O", 0.9916, 0.5078, 0.9598], ["Hf", 0.1651, 0.6504, 0.94], ["O", 0.6684, 0.1903, 0.8359], ["Hf", 0.6472, 0.3225, 0.8634], ["Sr", 0.0978, 0.999, 0.8154], ["O", 0.5442, 0.4447, 0.7812], ["O", 0.9318, 0.6717, 0.7645], ["O", 0.5166, 0.0756, 0.7749], ["O", 0.8339, 0.7036, 0.6589], ["O", 0.4509, 0.133, 0.9113], ["O", 0.3245, 0.5251, 0.8026]]}, "structure_after_r2scan": {"lattice_angstrom": [[9.567, 5.524, 0.0], [-9.567, 5.524, 0.0], [0.0, 0.0, 45.335]], "sites_fractional": [["Ga", 0.0008, 0.4961, 0.6185], ["Ga", 0.1678, 0.8304, 0.6189], ["Ga", 0.0042, 0.0023, 0.616], ["Ga", 0.1615, 0.3302, 0.6187], ["Ga", 0.3438, 0.6753, 0.6225], ["Ga", 0.3314, 0.1647, 0.6195], ["Ga", 0.5009, 0.4997, 0.6124], ["Ga", 0.6704, 0.8367, 0.6174], ["Ga", 0.5011, 0.0042, 0.6204], ["Ga", 0.6734, 0.3426, 0.6219], ["Ga", 0.8378, 0.6725, 0.6191], ["Ga", 0.8298, 0.1625, 0.6184], ["N", 0.1729, 0.6642, 0.6058], ["N", 0.3346, 0.0009, 0.6051], ["N", 0.1719, 0.171, 0.6037], ["N", 0.3335, 0.5027, 0.6066], ["N", 0.5039, 0.8387, 0.6051], ["N", 0.5006, 0.3321, 0.6056], ["N", 0.6673, 0.6674, 0.6043], ["N", 0.8347, 0.9993, 0.6031], ["N", 0.6649, 0.1722, 0.6059], ["N", 0.8376, 0.5059, 0.6049], ["N", 0.0041, 0.8335, 0.6038], ["N", 0.9976, 0.329, 0.6035], ["Ga", 0.1676, 0.6661, 0.5625], ["Ga", 0.3336, 0.9999, 0.5621], ["Ga", 0.1678, 0.1675, 0.5613], ["Ga", 0.3313, 0.5008, 0.5618], ["Ga", 0.4999, 0.8343, 0.5621], ["Ga", 0.5003, 0.331, 0.5616], ["Ga", 0.6686, 0.6683, 0.5608], ["Ga", 0.8337, 0.0006, 0.5609], ["Ga", 0.6661, 0.1675, 0.5626], ["Ga", 0.834, 0.5006, 0.5621], ["Ga", 0.0009, 0.833, 0.5614], ["Ga", 0.9992, 0.3325, 0.5614], ["N", 0.0, 0.5, 0.5475], ["N", 0.1667, 0.8333, 0.5475], ["N", 0.0, 0.0, 0.5475], ["N", 0.1667, 0.3333, 0.5475], ["N", 0.3333, 0.6667, 0.5475], ["N", 0.3333, 0.1667, 0.5475], ["N", 0.5, 0.5, 0.5475], ["N", 0.6667, 0.8333, 0.5475], ["N", 0.5, 0.0, 0.5475], ["N", 0.6667, 0.3333, 0.5475], ["N", 0.8333, 0.6667, 0.5475], ["N", 0.8333, 0.1667, 0.5475], ["Ga", 0.0, 0.5, 0.5043], ["Ga", 0.1667, 0.8333, 0.5043], ["Ga", 0.0, 0.0, 0.5043], ["Ga", 0.1667, 0.3333, 0.5043], ["Ga", 0.3333, 0.6667, 0.5043], ["Ga", 0.3333, 0.1667, 0.5043], ["Ga", 0.5, 0.5, 0.5043], ["Ga", 0.6667, 0.8333, 0.5043], ["Ga", 0.5, 0.0, 0.5043], ["Ga", 0.6667, 0.3333, 0.5043], ["Ga", 0.8333, 0.6667, 0.5043], ["Ga", 0.8333, 0.1667, 0.5043], ["N", 0.1667, 0.6667, 0.4902], ["N", 0.3333, 1.0, 0.4902], ["N", 0.1667, 0.1667, 0.4902], ["N", 0.3333, 0.5, 0.4902], ["N", 0.5, 0.8333, 0.4902], ["N", 0.5, 0.3333, 0.4902], ["N", 0.6667, 0.6667, 0.4902], ["N", 0.8333, 1.0, 0.4902], ["N", 0.6667, 0.1667, 0.4902], ["N", 0.8333, 0.5, 0.4902], ["N", 0.0, 0.8333, 0.4902], ["N", 1.0, 0.3333, 0.4902], ["Ga", 0.1667, 0.6667, 0.447], ["Ga", 0.3333, 1.0, 0.447], ["Ga", 0.1667, 0.1667, 0.447], ["Ga", 0.3333, 0.5, 0.447], ["Ga", 0.5, 0.8333, 0.447], ["Ga", 0.5, 0.3333, 0.447], ["Ga", 0.6667, 0.6667, 0.447], ["Ga", 0.8333, 1.0, 0.447], ["Ga", 0.6667, 0.1667, 0.447], ["Ga", 0.8333, 0.5, 0.447], ["Ga", 0.0, 0.8333, 0.447], ["Ga", 1.0, 0.3333, 0.447], ["N", 0.0, 0.5, 0.4329], ["N", 0.1667, 0.8333, 0.4329], ["N", 0.0, 0.0, 0.4329], ["N", 0.1667, 0.3333, 0.4329], ["N", 0.3333, 0.6667, 0.4329], ["N", 0.3333, 0.1667, 0.4329], ["N", 0.5, 0.5, 0.4329], ["N", 0.6667, 0.8333, 0.4329], ["N", 0.5, 0.0, 0.4329], ["N", 0.6667, 0.3333, 0.4329], ["N", 0.8333, 0.6667, 0.4329], ["N", 0.8333, 0.1667, 0.4329], ["Ga", 0.0, 0.5, 0.3897], ["Ga", 0.1667, 0.8333, 0.3897], ["Ga", 0.0, 0.0, 0.3897], ["Ga", 0.1667, 0.3333, 0.3897], ["Ga", 0.3333, 0.6667, 0.3897], ["Ga", 0.3333, 0.1667, 0.3897], ["Ga", 0.5, 0.5, 0.3897], ["Ga", 0.6667, 0.8333, 0.3897], ["Ga", 0.5, 0.0, 0.3897], ["Ga", 0.6667, 0.3333, 0.3897], ["Ga", 0.8333, 0.6667, 0.3897], ["Ga", 0.8333, 0.1667, 0.3897], ["N", 0.1667, 0.6667, 0.3756], ["N", 0.3333, 1.0, 0.3756], ["N", 0.1667, 0.1667, 0.3756], ["N", 0.3333, 0.5, 0.3756], ["N", 0.5, 0.8333, 0.3756], ["N", 0.5, 0.3333, 0.3756], ["N", 0.6667, 0.6667, 0.3756], ["N", 0.8333, 1.0, 0.3756], ["N", 0.6667, 0.1667, 0.3756], ["N", 0.8333, 0.5, 0.3756], ["N", 0.0, 0.8333, 0.3756], ["N", 1.0, 0.3333, 0.3756], ["H", 0.3333, 1.0, 0.3531], ["H", 0.1667, 0.1667, 0.3531], ["H", 0.3333, 0.5, 0.3531], ["H", 0.5, 0.8333, 0.3531], ["H", 0.6667, 0.6667, 0.3531], ["H", 0.6667, 0.1667, 0.3531], ["H", 0.8333, 0.5, 0.3531], ["H", 0.0, 0.8333, 0.3531], ["H", 1.0, 0.3333, 0.3531], ["Ga", 0.9948, 0.4971, 0.0002], ["Ga", 0.1651, 0.8313, 0.0019], ["Ga", 0.9988, 0.0026, 0.0006], ["Ga", 0.1668, 0.33, 0.0019], ["Ga", 0.3323, 0.666, 0.0013], ["Ga", 0.3247, 0.1582, 0.9992], ["Ga", 0.5009, 0.501, 0.0078], ["Ga", 0.6641, 0.8336, 0.9985], ["Ga", 0.4957, 0.9966, 0.9997], ["Ga", 0.6654, 0.3327, 0.9974], ["Ga", 0.8386, 0.6737, 0.9962], ["Ga", 0.8296, 0.167, 0.9986], ["N", 0.164, 0.6628, 0.015], ["N", 0.3325, 0.998, 0.0149], ["N", 0.1657, 0.1634, 0.0158], ["N", 0.3332, 0.5002, 0.0152], ["N", 0.4983, 0.8322, 0.0145], ["N", 0.4961, 0.3296, 0.0128], ["N", 0.6698, 0.6685, 0.0134], ["N", 0.829, 0.0001, 0.0137], ["N", 0.6636, 0.1662, 0.0133], ["N", 0.8287, 0.5021, 0.0128], ["N", 0.9997, 0.8356, 0.0141], ["N", 0.9976, 0.3315, 0.0141], ["Ga", 0.1659, 0.666, 0.0575], ["Ga", 0.3336, 0.9996, 0.0573], ["Ga", 0.1665, 0.1655, 0.0578], ["Ga", 0.3317, 0.5001, 0.0584], ["Ga", 0.5003, 0.8339, 0.0571], ["Ga", 0.4996, 0.3303, 0.0572], ["Ga", 0.6701, 0.6697, 0.0573], ["Ga", 0.8328, 0.0007, 0.0566], ["Ga", 0.6666, 0.1665, 0.0564], ["Ga", 0.8324, 0.5008, 0.0561], ["Ga", 0.9997, 0.8337, 0.0569], ["Ga", 0.9988, 0.3328, 0.057], ["N", 0.0, 0.5, 0.0714], ["N", 0.1667, 0.8333, 0.0714], ["N", 0.0, 0.0, 0.0714], ["N", 0.1667, 0.3333, 0.0714], ["N", 0.3333, 0.6667, 0.0714], ["N", 0.3333, 0.1667, 0.0714], ["N", 0.5, 0.5, 0.0714], ["N", 0.6667, 0.8333, 0.0714], ["N", 0.5, 0.0, 0.0714], ["N", 0.6667, 0.3333, 0.0714], ["N", 0.8333, 0.6667, 0.0714], ["N", 0.8333, 0.1667, 0.0714], ["Ga", 0.0, 0.5, 0.1146], ["Ga", 0.1667, 0.8333, 0.1146], ["Ga", 0.0, 0.0, 0.1146], ["Ga", 0.1667, 0.3333, 0.1146], ["Ga", 0.3333, 0.6667, 0.1146], ["Ga", 0.3333, 0.1667, 0.1146], ["Ga", 0.5, 0.5, 0.1146], ["Ga", 0.6667, 0.8333, 0.1146], ["Ga", 0.5, 0.0, 0.1146], ["Ga", 0.6667, 0.3333, 0.1146], ["Ga", 0.8333, 0.6667, 0.1146], ["Ga", 0.8333, 0.1667, 0.1146], ["N", 0.1667, 0.6667, 0.1287], ["N", 0.3333, 1.0, 0.1287], ["N", 0.1667, 0.1667, 0.1287], ["N", 0.3333, 0.5, 0.1287], ["N", 0.5, 0.8333, 0.1287], ["N", 0.5, 0.3333, 0.1287], ["N", 0.6667, 0.6667, 0.1287], ["N", 0.8333, 1.0, 0.1287], ["N", 0.6667, 0.1667, 0.1287], ["N", 0.8333, 0.5, 0.1287], ["N", 0.0, 0.8333, 0.1287], ["N", 1.0, 0.3333, 0.1287], ["Ga", 0.1667, 0.6667, 0.1719], ["Ga", 0.3333, 1.0, 0.1719], ["Ga", 0.1667, 0.1667, 0.1719], ["Ga", 0.3333, 0.5, 0.1719], ["Ga", 0.5, 0.8333, 0.1719], ["Ga", 0.5, 0.3333, 0.1719], ["Ga", 0.6667, 0.6667, 0.1719], ["Ga", 0.8333, 1.0, 0.1719], ["Ga", 0.6667, 0.1667, 0.1719], ["Ga", 0.8333, 0.5, 0.1719], ["Ga", 0.0, 0.8333, 0.1719], ["Ga", 1.0, 0.3333, 0.1719], ["N", 0.0, 0.5, 0.186], ["N", 0.1667, 0.8333, 0.186], ["N", 0.0, 0.0, 0.186], ["N", 0.1667, 0.3333, 0.186], ["N", 0.3333, 0.6667, 0.186], ["N", 0.3333, 0.1667, 0.186], ["N", 0.5, 0.5, 0.186], ["N", 0.6667, 0.8333, 0.186], ["N", 0.5, 0.0, 0.186], ["N", 0.6667, 0.3333, 0.186], ["N", 0.8333, 0.6667, 0.186], ["N", 0.8333, 0.1667, 0.186], ["Ga", 0.0, 0.5, 0.2292], ["Ga", 0.1667, 0.8333, 0.2292], ["Ga", 0.0, 0.0, 0.2292], ["Ga", 0.1667, 0.3333, 0.2292], ["Ga", 0.3333, 0.6667, 0.2292], ["Ga", 0.3333, 0.1667, 0.2292], ["Ga", 0.5, 0.5, 0.2292], ["Ga", 0.6667, 0.8333, 0.2292], ["Ga", 0.5, 0.0, 0.2292], ["Ga", 0.6667, 0.3333, 0.2292], ["Ga", 0.8333, 0.6667, 0.2292], ["Ga", 0.8333, 0.1667, 0.2292], ["N", 0.1667, 0.6667, 0.2433], ["N", 0.3333, 1.0, 0.2433], ["N", 0.1667, 0.1667, 0.2433], ["N", 0.3333, 0.5, 0.2433], ["N", 0.5, 0.8333, 0.2433], ["N", 0.5, 0.3333, 0.2433], ["N", 0.6667, 0.6667, 0.2433], ["N", 0.8333, 1.0, 0.2433], ["N", 0.6667, 0.1667, 0.2433], ["N", 0.8333, 0.5, 0.2433], ["N", 0.0, 0.8333, 0.2433], ["N", 1.0, 0.3333, 0.2433], ["H", 0.3333, 1.0, 0.2658], ["H", 0.1667, 0.1667, 0.2658], ["H", 0.3333, 0.5, 0.2658], ["H", 0.5, 0.8333, 0.2658], ["H", 0.6667, 0.6667, 0.2658], ["H", 0.6667, 0.1667, 0.2658], ["H", 0.8333, 0.5, 0.2658], ["H", 0.0, 0.8333, 0.2658], ["H", 1.0, 0.3333, 0.2658], ["O", 0.8316, 0.1835, 0.957], ["O", 0.2021, 0.8297, 0.7198], ["O", 0.6408, 0.817, 0.9591], ["O", 0.7641, 0.7767, 0.7776], ["O", 0.1417, 0.5999, 0.7549], ["O", 0.7562, 0.0433, 0.7659], ["O", 0.327, 0.657, 0.9604], ["Hf", 0.7005, 0.5839, 0.7595], ["Hf", 0.7083, 0.1676, 0.7943], ["O", 0.4849, 0.9889, 0.6619], ["Hf", 0.2383, 0.4963, 0.8832], ["Sr", 0.3049, 0.4842, 0.7472], ["Hf", 0.7904, 0.5458, 0.6889], ["O", 0.5684, 0.7771, 0.8514], ["O", 0.0836, 0.5661, 0.9], ["O", 0.0415, 0.5072, 0.8104], ["O", 0.5651, 0.635, 0.7413], ["O", 0.6661, 0.4706, 0.723], ["O", 0.1842, 0.8206, 0.6586], ["O", 0.8638, 0.7585, 0.7136], ["O", 0.0621, 0.7406, 0.831], ["Hf", 0.3942, 0.7111, 0.8226], ["O", 0.2133, 0.2562, 0.814], ["Hf", 0.9584, 0.4301, 0.7446], ["O", 0.1598, 0.3306, 0.9087], ["O", 0.7458, 0.2721, 0.8982], ["O", 0.0112, 0.0092, 0.7573], ["Sr", 0.3772, 0.3176, 0.9245], ["Hf", 0.8589, 0.893, 0.6828], ["O", 0.8504, 0.2432, 0.7211], ["Hf", 0.2958, 0.9808, 0.6855], ["O", 0.3781, 0.4674, 0.861], ["O", 0.9822, 0.1174, 0.7015], ["O", 0.8767, 0.9316, 0.837], ["O", 0.6287, 0.985, 0.9099], ["O", 0.1427, 0.3136, 0.6589], ["O", 0.1798, 0.3129, 0.963], ["Hf", 0.6371, 0.1535, 0.9314], ["Sr", 0.7974, 0.0799, 0.8665], ["Hf", 0.4228, 0.4002, 0.8212], ["Hf", 0.587, 0.6139, 0.8791], ["O", 0.1378, 0.0027, 0.7041], ["O", 0.8103, 0.1403, 0.6578], ["O", 0.0491, 0.3135, 0.7666], ["O", 0.7679, 0.7383, 0.8989], ["O", 0.4434, 0.6306, 0.9069], ["O", 0.8272, 0.4825, 0.86], ["O", 0.6558, 0.3198, 0.9571], ["Sr", 0.4913, 0.2542, 0.7433], ["O", 0.1849, 0.904, 0.7728], ["O", 0.4696, 0.2773, 0.8419], ["Hf", 0.0971, 0.6926, 0.7899], ["O", 0.1066, 0.9177, 0.9127], ["O", 0.6837, 0.3975, 0.66], ["O", 0.0128, 0.0073, 0.6554], ["Hf", 0.0082, 0.1975, 0.9382], ["O", 0.6314, 0.5895, 0.8352], ["Hf", 0.6353, 0.8318, 0.753], ["Hf", 0.0441, 0.8627, 0.7388], ["O", 0.7223, 0.9163, 0.7119], ["O", 0.3178, 0.1524, 0.6607], ["O", 0.7875, 0.3442, 0.7727], ["O", 0.3226, 0.8178, 0.9161], ["Sr", 0.175, 0.6345, 0.6916], ["O", 0.9287, 0.0499, 0.9076], ["O", 0.591, 0.4433, 0.8941], ["Hf", 0.9571, 0.2943, 0.6822], ["O", 0.4374, 0.0472, 0.7178], ["O", 0.57, 0.8245, 0.7955], ["O", 0.8588, 0.7116, 0.9565], ["O", 0.3147, 0.788, 0.7936], ["O", 0.6805, 0.8427, 0.6584], ["Hf", 0.2935, 0.9773, 0.9308], ["O", 0.0722, 0.3896, 0.8559], ["O", 0.1733, 0.8161, 0.9617], ["O", 0.3942, 0.7047, 0.6631], ["Hf", 0.9361, 0.1339, 0.7446], ["O", 0.308, 0.2934, 0.7194], ["Hf", 0.5459, 0.8723, 0.6845], ["Hf", 0.0312, 0.5693, 0.8533], ["O", 0.1096, 0.4135, 0.7123], ["O", 0.4585, 0.8119, 0.7288], ["Hf", 0.364, 0.9066, 0.7533], ["O", 0.4874, 0.9844, 0.9588], ["Hf", 0.502, 0.8128, 0.931], ["Sr", 0.8166, 0.5142, 0.9219], ["O", 0.3098, 0.1259, 0.9596], ["O", 0.9869, 0.0232, 0.9606], ["Hf", 0.9187, 0.8763, 0.9259], ["O", 0.9328, 0.5262, 0.7095], ["O", 0.2583, 0.6598, 0.8553], ["O", 0.8897, 0.1866, 0.8147], ["O", 0.9903, 0.4637, 0.6577], ["Hf", 0.1863, 0.1948, 0.6874], ["Hf", 0.7104, 0.7878, 0.8203], ["Hf", 0.0814, 0.3385, 0.813], ["O", 0.9958, 0.5087, 0.9601], ["Hf", 0.166, 0.6532, 0.9398], ["O", 0.6604, 0.1812, 0.8365], ["Hf", 0.641, 0.3109, 0.865], ["Sr", 0.0978, 0.9982, 0.8157], ["O", 0.5398, 0.436, 0.7824], ["O", 0.9287, 0.6668, 0.7647], ["O", 0.5131, 0.0714, 0.775], ["O", 0.8325, 0.7058, 0.6589], ["O", 0.4611, 0.1363, 0.9101], ["O", 0.3281, 0.5272, 0.8043]]}, "definitions": "The barrier for holes is the channel's valence edge less the insulator's, and that for electrons is the insulator's conduction edge less the channel's. By our own rule, the glass's valence edge passes over one filled level for every 20 anions, which in oxides usually puts it 0.2 to 0.7 eV under the highest, and with nitrogen can put it further. Its conduction edge passes over up to as many empty levels that are spread over fewer than ten atoms.", "run_times": ["r²SCAN and HSE06 on the channel's crystal (4 atoms): 11 s on 16 vCPUs (Intel Xeon).", "melt, quench and vibrations of the glass with PET-MAD, 6 runs (98 atoms): 1,876 to 2,606 s each on 4 vCPUs (AMD EPYC).", "r²SCAN relaxation of the glass in the DFT code, 6 runs (98 atoms): 123 to 429 s each on 16 vCPUs (AMD EPYC, Intel Xeon).", "levels of the glass in the DFT code, once with HSE06 and twice with dielectric-dependent PBE0, 6 runs (98 atoms): 647 to 1,351 s each on 16 vCPUs (AMD EPYC, Intel Xeon).", "melt and quench of the insulator on the channel with PET-MAD, 10 runs (275 atoms): 570 to 1,622 s each on 16 vCPUs (AMD EPYC, Intel Xeon).", "r²SCAN relaxation of the stack in the DFT code, 10 runs (365 atoms): 509 to 1,015 s each on 16 vCPUs (AMD EPYC, Intel Xeon)."]}